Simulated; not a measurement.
{"formula": "Tl2AsCl5", "space_group": "I4mm", "property": "refractive index and optical absorption", "method": {"name": "r²SCAN with spin–orbit coupling, by independent particles, with the shift that would give HSE06's gap without the coupling, and without excitons, local fields or phonons", "program": "dft", "known_error": "In our tests it missed 15 measured gaps of compounds of Tl, Pb or Bi by 0.4 eV on average, mostly too low, and eight refractive indices were 4% too high."}, "notes": ["Each transition is smeared by 0.1 eV, which limits how well an onset is placed.", "In our tests on five halides of Tl or Pb, HSE06's gap with the coupling was 0.4 to 1.0 eV narrower than the measured one.", "The remaining notes are on the crystal's structure and ground state.", "Without spin–orbit coupling, the gap in r²SCAN+rVV10 of a halide of Tl or Pb is typically about 10% too narrow."], "values": {"refractive_index_at_long_wavelengths": 2.11, "electronic_permittivity": 4.46, "refractive_index_at_589_nm": 2.2, "refractive_index_at_589_nm_by_polarisation": {"across c": 2.26, "along c": 2.08}, "birefringence_at_long_wavelengths": 0.143, "birefringence_at_589_nm": 0.173, "abbe_number": 17, "onset_of_direct_absorption_at_1_per_μm_eV": 3.96, "onset_above_band_gap_eV": 0.17, "onset_of_direct_absorption_at_10_per_μm_eV": 4.19, "direct_absorption_at_589_nm_per_μm": 0, "efficiency_of_an_ideal_solar_cell_0.5_μm_thick_by_direct_absorption_percent": 0.1}, "structure": {"cell": {"a": 7.293, "c": 8.517}, "sites": [["Tl", "4b", 0, 0.5, 0], ["As", "2a", 0, 0, 0.2463], ["Cl", "2a", 0, 0, 0.5021], ["Cl", "8c", 0.2419, 0.2419, 0.2476]], "relaxed_in": "r²SCAN+rVV10", "starting_structure": "a calculated one from the Alexandria database"}, "ground_state": {"method": "r²SCAN+rVV10", "program": "dft", "energy_above_hull_meV_per_atom": 25, "magnetic_order": "none"}, "notes_on_the_results": {"notes": ["Every transition is moved up by 0.54 eV, which without the coupling would make the least direct gap 4.10 eV, as in HSE06. The coupling narrows r²SCAN's least direct gap by 0.31 eV, to 3.25 eV, which the shift makes 3.79 eV. The band gap is taken as 3.79 eV too, since the change in r²SCAN's would leave the one in HSE06 at 3.86 eV, above that direct gap.", "Some polarisation reaches 1 per μm at 3.83 eV, and at 4.00 eV all of them do, a spread of 0.16 eV. By axis, it is first reached at 4.00 eV across c and 3.83 eV along c.", "Up to 11 eV, the mean ε₂, smoothed by 0.1 eV, has peaks of 6.8 at 5.3 eV, 6.9 at 6.6 eV and 4.7 at 7.9 eV.", "Without the coupling, by the same functional and shift, absorption would reach 1 per μm at 4.10 eV, which is 0.15 eV above its band gap of 3.95 eV; the index at 589 nm would be 2.18; the Abbe number would be 18.4; a film's efficiency would be 0.0%."]}, "run_times": {"this_property": ["r²SCAN single point, 2 runs (8 atoms): 6 s (192 k-points) and 7 s (75 k-points) on 4 vCPUs.", "r²SCAN single point with band energies, 2 runs (8 atoms, 75 k-points): 5 s (bands at 8 k-points) and 13 s (bands at 35 k-points) on 4 vCPUs (AMD EPYC).", "HSE06 single point with band energies (8 atoms, 3×3×3 k-mesh, bands at 4 k-points): 19 s on 16 vCPUs (Intel Xeon).", "r²SCAN+SOC single point with band energies (8 atoms, 75 k-points, with a search for the band edges over many further k-points): 11 s on 16 vCPUs (AMD EPYC).", "r²SCAN+SOC single point with independent-particle optics (8 atoms, 75 k-points, 9,375-point k-mesh for the optics, 158 bands): 9.8 min on 16 vCPUs (Intel Xeon).", "r²SCAN single point with independent-particle optics (8 atoms, 75 k-points, 9,375-point k-mesh for the optics, 79 bands): 1.8 min on 16 vCPUs (Intel Xeon).", "r²SCAN single point with independent-particle optics (8 atoms, 72 k-points, 36-point k-mesh for the optics, 79 bands, k·p interpolation between the k-points): 34 s on 4 vCPUs (Intel Xeon).", "Together these used 3.3 vCPU-hours."]}}